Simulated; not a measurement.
{"formula": "Sc5Hf3N8", "space_group": "R-3m", "property": "vacancy", "of": {"defect": "Sc vacancy", "site": ["Sc", "9d", 0.5, 0, 0.5], "charge": 0}, "method": {"name": "r²SCAN supercell, relaxed in a fixed cell", "program": "dft", "known_error": "In 25 pure metals the vacancy's energy was 0.3 eV from the measured one on average and up to 1.1 eV off; no alloy or metallic compound was checked, and of magnetic compounds only two oxides, whose O vacancies were 0.3 and 0.9 eV too high."}, "notes": ["It is in a supercell of 96 atoms that repeats every 11.0 Å.", "In the compound the chemical potential of Sc is at most its element's, and wherever it is lower, the vacancy costs less by as much.", "An element's sites are numbered in the order in which the structure lists them.", "The values leave out spin–orbit coupling."], "structure": {"cell": {"a": 6.371, "c": 15.608}, "sites": [["Sc", "3a", 0, 0, 0], ["Sc", "3b", 0, 0, 0.5], ["Sc", "9d", 0.5, 0, 0.5], ["Hf", "9e", 0.5, 0, 0], ["N", "6c", 0, 0, 0.2516], ["N", "18h", 0.1652, 0.8348, 0.5848]], "relaxed_in": "r²SCAN", "starting_structure": "a calculated one from the Alexandria database"}, "values": {"formation_energy_with_its_atom_put_in_its_element_eV": 3.95, "the_same_with_no_atom_moved_eV": 5.14, "element_as": "hcp Sc (space group P6_3/mmc, ferromagnetic in r²SCAN, unlike the real metal; the moments lower that metal by about 40 meV per Sc atom)", "change_of_net_moment_muB": 0.0}, "ground_state": {"method": "r²SCAN", "program": "dft", "energy_above_hull_meV_per_atom": 0, "magnetic_order": "none"}, "notes_on_the_results": {"notes": ["Of the sites that DFT relaxed, the cheapest is Sc3.", "Relaxing moves the nearest atoms: 6 N by 0.11 Å outwards.", "A learned potential (PET-OMat) gave DFT its first guesses, and found no other low minimum by pushing the atoms around this vacancy. Also relaxed: Sc1, 0.08 eV higher (its largest move is N's 0.12 Å); Sc2, 0.08 eV higher (its largest move is N's 0.12 Å)."]}, "run_times": {"this_property": ["The learned potential PET-OMat, relaxations of a supercell with a vacancy (95 atoms, 3 defect positions): 30 s on 16 vCPUs (Intel Xeon).", "r²SCAN relaxation in a fixed cell, 4 runs (3×3×3 k-mesh, 4 steps): from 72 s to 1.7 min (both of those: 95 atoms) on 16 vCPUs (AMD EPYC), summing to 6.2 min.", "r²SCAN single point, 12 runs (95 atoms): from 58 s (3×3×3 k-mesh) to 6.8 min (180 k-points) on 16 vCPUs (AMD EPYC), summing to 35 min.", "r²SCAN single point (16 atoms, 1,080 k-points): 83 s on 16 vCPUs (AMD EPYC).", "r²SCAN single point (16 atoms, 162 k-points): 17 s on 4 vCPUs (AMD EPYC 9R45).", "Together these used 12 vCPU-hours.", "Its runs, timed or not, include those on the perfect crystal, but not any shared ones behind its element's energy."]}}